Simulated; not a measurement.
{"formula": "LaMoN3", "space_group": "R3c", "property": "piezoelectric response", "method": {"name": "r²SCAN, from the Berry phases and stresses of strained cells, the Born charges and the vibrations at Γ, at 0 K", "program": "dft", "known_error": "In our tests of r²SCAN on three crystals like wurtzite, d₃₃ was 2 to 20% from the measured one, and a soft crystal's coefficients, or those whose electrons' and atoms' parts largely cancel, can be much further off."}, "notes": ["The coefficients are the independent ones of one domain, in Voigt's notation, with x along a and y in the plane of a and b. e is for a held strain, and d for a free crystal. Both change sign in the inverted crystal.", "The remaining notes are on the crystal's structure and ground state.", "The gap in r²SCAN is typically 20 to 30% too narrow, by our tests."], "structure": {"cell": {"a": 5.694, "c": 14.031}, "sites": [["La", "6a", 0, 0, 0], ["Mo", "6a", 0, 0, 0.247], ["N", "18b", 0.1147, 0.335, 0.3561]], "relaxed_in": "r²SCAN", "starting_structure": "a calculated one from the Materials Project"}, "values": {"largest_longitudinal_e_C_per_m2": 5.95, "largest_longitudinal_d_pC_per_N": 140, "largest_shear_d_pC_per_N": 287, "size_of_hydrostatic_d_pC_per_N": 18.1, "largest_longitudinal_g_mV_m_per_N": 97.3, "largest_thickness_coupling_k2_percent": 30.2, "largest_shear_thickness_coupling_k2_percent": 54.0, "largest_clamped_film_e31f_C_per_m2": 8.86, "largest_harvesting_figure_GPa": 64.0, "e_C_per_m2": {"e15": -5.66, "e22": -0.13, "e31": -1.59, "e33": -3.77}, "d_pC_per_N": {"d15": -258, "d22": -62.6, "d31": -0.7, "d33": -16.7}, "elastic_constants_GPa": {"C11": 293, "C12": 144, "C13": 76.6, "C33": 220, "C44": 39.2, "C14": 35.7}}, "ground_state": {"method": "r²SCAN", "program": "dft", "energy_above_hull_meV_per_atom": 0, "magnetic_order": "none"}, "notes_on_the_results": {"notes": ["The longitudinal e is largest in size along (x, y, z) = (0.00, 0.73, 0.68), at −5.95 C/m². Of that, +0.50 comes from the electrons with the atoms held, and −6.45 from the atoms' shifts.", "A plate's most nearly longitudinal thickness vibration has a coupling k² of up to 30.2%, with the plate's normal along (x, y, z) = (0.00, 0.65, 0.76). Along it, the static permittivity with the cell held is 51.2, and the stiffness against stretching is 172 GPa. A shear thickness vibration's k² is up to 54.0%, with the normal along (x, y, z) = (0.00, −1.00, 0.01). Its motion is along (x, y, z) = (0.00, 0.17, 0.99), with an e of 5.58 C/m² in size and a stiffness at zero field of 34.0 GPa. The static permittivity along that normal is 88.0.", "In a film that its substrate holds in the plane, the transverse coefficient e₃₁,f, which is the charge on its faces for a stretch in the plane, is up to 8.86 C/m² in size, with the film's normal along (x, y, z) = (0.00, 1.00, 0.01). With that normal, e₃₁,f is +8.86 C/m² for a stretch along (x, y, z) = (1.00, 0.00, 0.00), against +1.92 for one across that. Of the +8.86, −2.15 comes from the electrons with the atoms held, and +11.01 from the atoms' shifts, to which the vibration at 290 cm⁻¹ (71% N and 27% Mo, by kinetic energy) gives +8.03. The harvesting figure e₃₁,f²/ε is up to 64.0 GPa, with the normal along (x, y, z) = (0.47, 0.71, 0.53), where e₃₁,f is 7.86 C/m² in size and the film's relative permittivity is 109.", "In size, the largest longitudinal d is 140 pC/N, along (x, y, z) = (0.00, 0.87, 0.50). The largest voltage coefficient g of a plate with electrodes on its faces, which is d over the free crystal's permittivity, both along its normal, is 97.3 mV m/N, along (x, y, z) = (0.00, 0.58, 0.81). The largest shear coefficient of any cut is 287 pC/N in size, with the field along a, and the shear in a plane that contains the field. The hydrostatic coefficient, which is the polarisation that an equal pressure on all sides gives, is 18.1 pC/N in size. For a field along the polar axis, in whichever sense gives the larger result, the least of the three principal strain coefficients is 0.7 pC/N. That is no further from zero than its error of 0.8 pC/N, so its sign isn't settled."]}, "run_times": {"this_property": ["r²SCAN DFPT Γ-point phonons, permittivity and Born charges with their ground state (10 atoms, 5×5×5 k-mesh, further k-points of its own for the field's response): 26 s on 16 vCPUs (AMD EPYC).", "r²SCAN single point with Berry-phase polarisation, 5 runs (10 atoms, 6×6×6 k-mesh): 8 to 16 s each on 4 vCPUs (AMD EPYC), summing to 63 s.", "Together these used 11 vCPU-minutes."]}}